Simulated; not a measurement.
{"formula": "SrMgCu2", "space_group": "Pmmn", "property": "plasma frequency and Fermi velocity", "method": {"name": "r²SCAN", "program": "The DFT code and BoltzTraP2 26.3.1", "known_error": "In our tests on 28 metals, its plasma frequencies missed the measured ones by 13% in the median and were mostly too high, most of all in the magnets Fe and FeSn, at 1.7 and 2.6 times the measured."}, "notes": ["BoltzTraP2 interpolated the bands from 3570 irreducible k-points. The sums over the Fermi surface are at 300 K, without spin–orbit coupling. The plasma frequency is Drude's, unscreened. All electrons are taken to have one mean free path λ, which isn't calculated. Correlations that make electrons heavier are left out."], "caution": "The crystal's structure or ground state is in some doubt; see the notes after the results.", "values": {"plasma_frequency_eV": 5.25, "rms_fermi_velocity_1e5_m_per_s": 7.22, "resistivity_times_mean_free_path_1e-16_ohm_m2": 13.5, "lowest_plasma_frequency_eV": 3.27, "highest_plasma_frequency_eV": 6.32, "resistivity_times_mean_free_path_along_best_axis_1e-16_ohm_m2": 9.7, "resistivity_times_mean_free_path_along_worst_axis_1e-16_ohm_m2": 29.1}, "structure": {"origin_choice": 2, "cell": {"a": 4.47, "b": 7.016, "c": 5.854}, "sites": [["Sr", "2a", 0.25, 0.25, 0.1324], ["Mg", "2b", 0.25, 0.75, 0.36], ["Cu", "4e", 0.25, 0.0606, 0.6041]], "relaxed_in": "r²SCAN", "starting_structure": "a calculated one from the Alexandria database"}, "ground_state": {"method": "r²SCAN", "program": "dft", "energy_above_hull_meV_per_atom": 72, "magnetic_order": "none"}, "notes_on_the_results": {"notes": ["The plasma frequency is 6.32 eV along a, 5.67 along b and 3.27 along c, with a root mean square of 5.25. On their own k-mesh, these sums have 0.47 states per eV and atom at the Fermi level.", "The resistivity times λ is 9.70 × 10⁻¹⁶ Ω m² along a, 11.8 along b and 29.1 along c, with a harmonic mean of 13.5.", "The remaining notes are on the crystal's structure and ground state.", "Another structure of this formula, one from Alexandria in space group R-3m, lies 18 meV per atom below the crystal."]}, "run_times": {"this_property": ["r²SCAN single point with band energies (8 atoms, 240 k-points, bands at 81 k-points): 18 s on 4 vCPUs (AMD EPYC).", "r²SCAN single point with band energies, 10 runs (8 atoms, 240 k-points): from 12 s (bands at 480 k-points) to 46 s (bands at 1,309 k-points) on 16 vCPUs (Intel Xeon), summing to 4.3 min.", "BoltzTraP2, band interpolation and Boltzmann transport, 4 runs (8 atoms, 5 bands): from 5 s (200 irreducible k-points) to 11 s (1,309 irreducible k-points) on 4 vCPUs (AMD EPYC), summing to 29 s.", "BoltzTraP2, band interpolation and Boltzmann transport (8 atoms, 5 bands, 3,570 irreducible k-points): 37 s on 32 vCPUs (AMD EPYC).", "Together these used 92 vCPU-minutes."]}}